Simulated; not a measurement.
{"formula": "FeP4", "space_group": "C222_1", "property": "band gap", "method": {"name": "HSE06, without phonons or spin–orbit coupling, but for the values that name the coupling", "program": "dft", "known_error": "In our tests on eight compounds of Cr, Fe, Co or Ni without moments, HSE06's gap was always wider than the measured one, by 0.5 to 2.3 eV, about as much as it lay above plain r²SCAN's."}, "notes": ["If this gap lies between the filled and the empty d levels of Fe, HSE06 may overstate it, since in pyrite it sets such levels over 1 eV farther apart than GW does (Zhang and Jiang, 2021, Front. Chem. 9, 747972).", "HSE06's band edges were sought on its k-mesh, at points where the ground state's bands lie at or near their edges, and where its own levels pointed to a narrower gap. So a place that symmetry doesn't fix is usually taken from those bands, and is only rough.", "Coordinates of k are in the reciprocal axes of the conventional cell.", "The remaining notes are on the crystal's structure and ground state.", "A real form can lie above another if it is made at high pressure or temperature. DFT can also misrank two forms, as r²SCAN puts rutile above anatase, and hcp Co above bcc.", "r²SCAN puts the magnetic metals Cr, Fe and Co too low in energy beside many of their compounds, so one that has been made can seem unstable, most of all where that element is among its competing phases."], "caution": "The crystal's structure or ground state is in some doubt; see the notes after the results.", "structure": {"cell": {"a": 4.989, "b": 10.205, "c": 5.53}, "sites": [["Fe", "4b", 0, 0.1736, 0.25], ["P", "8c", 0.1802, 0.1823, 0.6339], ["P", "8c", 0.2116, 0.4812, 0.6976]], "relaxed_in": "r²SCAN", "starting_structure": "a measured one from the Crystallography Open Database"}, "values": {"band_gap_eV": 1.85, "gap_type": "indirect", "valence_top_at": "zone-boundary point k = (0, 1, 0)", "conduction_bottom_at": "near k = (0, 1, 0.4)", "least_direct_gap_eV": 2.18, "least_direct_gap_at": "near k = (0, 1, 0.4)", "band_gap_with_spin_orbit_eV": 1.83}, "measured": ["Measured on FeP4 (monoclinic, P21/c): band gap 0.32 eV (300 K, thermal gap, twice the resistivity activation energy, resistivity vs temperature)."], "ground_state": {"method": "r²SCAN", "program": "dft", "energy_above_hull_meV_per_atom": 27, "band_gap_eV": 1.1, "magnetic_order": "none"}, "notes_on_the_results": {"notes": ["The gap with spin–orbit coupling is HSE06's, less the 0.02 eV that the coupling takes from the gap in r²SCAN on this structure.", "The remaining notes are on the crystal's structure and ground state.", "The crystal lies 27 meV per atom above another structure of this formula, a measured one (COD 1539808) in space group C2/c."]}, "run_times": {"this_property": ["HSE06 single point with band energies (10 atoms, 135 k-points, bands at 8 k-points): 32 s on 16 vCPUs (AMD EPYC).", "r²SCAN+SOC single point with band energies (10 atoms, 72 k-points, with a search for the band edges over many further k-points): 16 s on 16 vCPUs (AMD EPYC).", "Together these used 13 vCPU-minutes.", "Of these, the runs added for a study of the band edges with spin–orbit coupling (methods run: r²SCAN+SOC) used 4.3 vCPU-minutes.", "A calculation may also rest on runs that weren't added for it."]}}